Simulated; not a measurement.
{"formula": "CsK2BSe3", "space_group": "Pmmn", "property": "relaxed structure and formation energy", "method": {"name": "r²SCAN+rVV10", "program": "dft"}, "notes": ["A learned potential took the relaxation's first steps, and DFT finished it. No distortion of lower symmetry was looked for, except any that an order of spins or orbitals brings, so the crystal may be unstable against one.", "The hull is built from a list of measured and predicted phases of these elements, in the same method. Most of those were relaxed by a learned potential and then loosely by DFT, which in a few left the potential's cell as it was.", "A label such as Se1 counts that element's sites, in the structure's order.", "Our list of phases has no other structure of this formula, so none was compared.", "The gap in r²SCAN+rVV10 is typically 20 to 30% too narrow, by our tests."], "values": {"formation_energy_eV_per_atom": -1.048, "energy_above_hull_meV_per_atom": 53, "cohesive_energy_eV_per_atom": 3.48, "band_gap_eV": 2.46, "gap_is_direct": false, "least_direct_gap_eV": 2.79, "density_g_per_cm3": 3.14, "volume_Å3_per_atom": 34.69, "magnetic_order": "none", "dimensions_of_bonding": 3, "is_polar": false, "nearest_neighbours_Å": {"B–Se": 1.95, "K–Se": 3.17, "Cs–Se": 3.74}, "neighbours": {"Cs": "6 Se (2 at 3.74, 2 at 3.85 and 2 at 4.19 Å) and 2 K at 4.17 Å [4 more Se at 4.89 Å]", "K": "5 Se (3 at 3.17 and 2 at 3.28 Å) [distorted KSe₅ square pyramid]", "B": "3 Se (1 at 1.95 and 2 at 1.97 Å)", "Se1": "1 B at 1.95 Å, 2 K at 3.17 Å and 4 Cs (2 at 3.85 and 2 at 4.19 Å)", "Se2": "1 B at 1.97 Å, 4 K (2 at 3.17 and 2 at 3.28 Å) and 1 Cs at 3.74 Å"}, "shortest_distances_of_other_pairs_Å": {"K–K": 3.6, "K–B": 3.62, "Cs–B": 4.23}, "lowest_mixture_of_other_formulas": [{"formula": "K3BSe3", "space_group": "P2_1/c", "share_of_atoms": 0.667, "formation_energy_eV_per_atom": -1.082, "structure_is_by_analogy": true}, {"formula": "Cs3BSe3", "space_group": "P2_1/c", "share_of_atoms": 0.333, "formation_energy_eV_per_atom": -1.138, "structure_is_by_analogy": true}], "energy_above_that_mixture_meV_per_atom": 53}, "structure": {"origin_choice": 2, "cell": {"a": 7.699, "b": 8.194, "c": 7.698}, "sites": [["Cs", "2a", 0.25, 0.25, 0.0644], ["K", "4e", 0.25, 0.5301, 0.6114], ["B", "2b", 0.25, 0.75, 0.2035], ["Se", "2b", 0.25, 0.75, 0.9506], ["Se", "4f", 0.5292, 0.25, 0.6674]], "relaxed_in": "r²SCAN+rVV10", "before_relaxation": {"source": "a calculated one, made by putting other elements into a structure from the Materials Project or the Crystallography Open Database and relaxing it with the learned potential PET-OMat", "space_group": "Pmmn", "origin_choice": 2, "cell": {"a": 7.757, "b": 8.577, "c": 7.862}, "sites": [["Cs", "2a", 0.25, 0.25, 0.0498], ["K", "4e", 0.25, 0.5305, 0.6131], ["B", "2b", 0.25, 0.75, 0.2044], ["Se", "2b", 0.25, 0.75, 0.9546], ["Se", "4f", 0.5312, 0.25, 0.6648]]}}, "notes_on_the_results": {"notes": ["The formation energy is relative to bcc Cs, bcc K, α-rhombohedral B and trigonal Se.", "No moments survive from a start with parallel spins.", "The band gap is indirect, from the zone-boundary point k = (0, 0, 0.5) to Γ. The least direct gap lies at Γ. Here k is in the reciprocal axes of the conventional cell."], "on_the_method": {"known_error": "On compounds with a large volume per atom in our tests, it missed measured formation enthalpies by 0.06 eV per atom and volumes by 1.7% on average. Its competing phases and elements may have used any of our builds. Put on one zero, their energies agreed within 0.13 meV per atom in nine of ten, but about one magnetic run in fifty ended in another state."}}, "run_times": {"relaxation_and_ground_state": ["The learned potential PET-MAD, first guess at the structure, which DFT may not use (14 atoms): 18 s on 4 vCPUs (AMD EPYC).", "r²SCAN+rVV10 single point (14 atoms, 3×3×3 k-mesh, spin-polarised): 37 s on 4 vCPUs (Intel Xeon).", "r²SCAN+rVV10 single point (14 atoms, 96 k-points): 11 s on 16 vCPUs (Intel Xeon).", "r²SCAN+rVV10 relaxation (14 atoms, 3×3×3 k-mesh, 7 steps): 15 s on 16 vCPUs (Intel Xeon).", "r²SCAN+rVV10 single point with band energies, 2 runs (14 atoms, 3×3×3 k-mesh): 19 s (bands at 22 k-points) and 22 s (bands at 54 k-points) on 16 vCPUs (Intel Xeon).", "r²SCAN+rVV10 single point with band energies (14 atoms, 3×3×3 k-mesh, bands at 6 k-points): 21 s on 4 vCPUs (Intel Xeon).", "Together these used 23 vCPU-minutes."]}}